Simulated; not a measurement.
{"formula": "Sc3Ni4Ge4", "space_group": "Immm", "property": "electric field gradients and quadrupole couplings", "method": {"name": "r²SCAN", "program": "our DFT code", "known_error": "In our tests on 74 crystals, none a known magnet or with a U, 83 quadrupole couplings lay typically 10% from the measured ones, but small ones can be far off, and in four salts with nearly degenerate d orbitals Fe's Mössbauer splittings were mostly 1.6 to 3 times too large."}, "notes": ["The gradients are for atoms at rest. Vzz is the tensor's principal value of largest size. A coupling is the size of eQVzz/h, for the isotope's tabulated quadrupole moment Q (Stone, IAEA, INDC(NDS)-0833, 2021). A site's number counts its element's sites in the structure's order.", "The gradients are those of the magnetic state, whose order, uneven filling of the orbitals or slight distortion can give a site a gradient or an asymmetry that the structure's symmetry forbids. Where it makes a site's atoms differ, the largest is given. An NQR line leaves out the hyperfine field of that order, which would split it.", "The remaining notes are on the crystal's structure and ground state.", "A crystal with this formula and space group has been made, but this one began from another, predicted structure, and needn't have the same arrangement of atoms."], "caution": "Some of these results are doubtful; see the notes after them.", "structure": {"cell": {"a": 3.404, "b": 4.027, "c": 24.452}, "sites": [["Sc", "2a", 0, 0, 0], ["Sc", "4j", 0.5, 0, 0.3541], ["Ni", "4i", 0, 0, 0.2561], ["Ni", "4j", 0.5, 0, 0.0954], ["Ge", "4i", 0, 0, 0.4486], ["Ge", "4j", 0.5, 0, 0.19]], "relaxed_in": "r²SCAN", "starting_structure": "a calculated one from the Alexandria database"}, "values": {"sites": {"Sc1": {"Vzz_1e21_V_per_m2": 1.23, "asymmetry": 0.58, "Vzz_axis": "along b", "isotope": "45Sc", "quadrupole_coupling_size_MHz": 6.53, "highest_NQR_line_MHz": 1.35}, "Sc2": {"Vzz_1e21_V_per_m2": -0.88, "asymmetry": 0.38, "Vzz_axis": "along a", "isotope": "45Sc", "quadrupole_coupling_size_MHz": 4.7, "highest_NQR_line_MHz": 0.991}, "Ni1": {"Vzz_1e21_V_per_m2": 0.8, "asymmetry": 0.88, "isotope": "61Ni", "quadrupole_coupling_size_MHz": 3.14, "highest_NQR_line_MHz": 1.76}, "Ni2": {"Vzz_1e21_V_per_m2": 4.15, "asymmetry": 0.07, "isotope": "61Ni", "quadrupole_coupling_size_MHz": 16.2, "highest_NQR_line_MHz": 8.13}, "Ge1": {"Vzz_1e21_V_per_m2": -13.8, "asymmetry": 0.39, "isotope": "73Ge", "quadrupole_coupling_size_MHz": 65.3, "highest_NQR_line_MHz": 10.7}, "Ge2": {"Vzz_1e21_V_per_m2": 7.91, "asymmetry": 0.83, "isotope": "73Ge", "quadrupole_coupling_size_MHz": 37.5, "highest_NQR_line_MHz": 5.88}}}, "ground_state": {"method": "r²SCAN", "program": "our DFT code", "energy_above_hull_meV_per_atom": 82, "magnetic_order": "antiferromagnetic", "kind_of_order_is_decided_in_this_method": false}, "notes_on_the_results": {"notes": ["The gradient at Ni1 and Ni2 is less sure than the known error says. In our repeats of gradients over 0.3 × 10²¹ V/m² that passed our other checks, our DFT code's and VASP's sizes differed by over a quarter at 17 of 48 sites of Ni and 12 of 44 of Ir, against 4% of all others.", "At Ni1, Ni2, Ge1 and Ge2, a coarser mesh of k-points may change the gradient by up to a quarter, or by 0.04 × 10²¹ V/m² where it is small.", "Where the asymmetry is near 1, Vzz's sign and axis say little.", "The remaining notes are on the crystal's structure and ground state.", "The crystal lies 82 meV per atom above another structure of this formula, one from the Materials Project in space group Immm too but with its atoms arranged differently.", "The magnetic order is undecided, since the lowest states are too close to rank with confidence. DFT often gives a metal weak moments that the real one lacks, so this one's may not be real."]}, "run_times": {"this_property": ["Our DFT code, r²SCAN single point with electric field gradients, 2 runs (22 atoms, spin-polarised): 2.8 min (240 k-points) and 4.9 min (572 k-points) on 16 vCPUs (Intel Xeon)."]}}